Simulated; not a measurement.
{"formula": "NaCuRhF6", "space_group": "P4_2nm", "property": "magnetic ground state among collinear orders", "method": {"name": "r²SCAN", "program": "dft", "known_error": "On insulators without a U in our tests, it told rightly whether a magnet has a net moment or is an antiferromagnet in 124 of 135, missed measured ordered moments by 0.4 μB on average, and gave an order to 9 of 22 that really have none. Its competing phases and elements may have used any of our builds. Put on one zero, their energies agreed within 0.13 meV per atom in nine of ten, but about one magnetic run in fifty ended in another state."}, "notes": ["The moments are spins alone, and a site's is that within a sphere whose radius is about 0.4 of its atom's shortest bond.", "A label such as F2 counts that element's sites, in the structure's order."], "caution": "Some of these results are doubtful; see the notes after them.", "structure": {"cell": {"a": 4.753, "c": 9.661}, "sites": [["Na", "2a", 0, 0, 0], ["Cu", "2a", 0, 0, 0.3291], ["Rh", "2a", 0, 0, 0.6704], ["F", "4c", 0.1811, 0.1811, 0.5117], ["F", "4c", 0.2104, 0.2104, 0.8231], ["F", "4c", 0.2069, 0.2069, 0.1751]], "relaxed_in": "r²SCAN", "starting_structure": "a calculated one from the Alexandria database"}, "values": {"magnetic_order": "antiferromagnetic", "kind_of_order_is_decided_in_this_method": false, "net_moment_μB_per_formula_unit": 0.0, "site_moments_μB": {"Cu": [0.75, -0.75], "F2": [0.05, -0.05]}, "list_of_orders": [{"order": "the ground state's order (spins opposed in half of the Cu–Cu pairs at 4.75 Å and half at 5.88 Å)", "energy_meV_per_magnetic_atom": -0.8}, {"order": "spins opposed in none of the Cu–Cu pairs at 4.75 Å and all at 5.88 Å", "energy_meV_per_magnetic_atom": -0.3}, {"order": "spins opposed in none of the Cu–Cu pairs at 4.75 Å and half at 5.88 Å", "energy_meV_per_magnetic_atom": -0.1}, {"order": "parallel spins", "energy_meV_per_magnetic_atom": 0}, {"order": "spins opposed in all of the Cu–Cu pairs at 4.75 Å and half at 5.88 Å", "energy_meV_per_magnetic_atom": 0.6}]}, "ground_state": {"method": "r²SCAN", "program": "dft", "energy_above_hull_meV_per_atom": 25}, "notes_on_the_results": {"notes": ["By their coarse meshes of k-points, the list's energies can be several meV off.", "The magnetic order is undecided, since the lowest states are too close to rank with confidence. One of them has a net moment of 1.0 μB per formula unit, and the values are for another. Spins are opposed in half of the Cu–Cu pairs at 4.75 Å and in half at 5.88 Å. The spins form (100) layers 2.4 Å apart, two up and two down.", "This is the lowest state found from eight collinear starts. The list's distances and energies, per Cu, are from rougher runs with fewer k-points, on the structure relaxed from parallel spins. With the full k-points, and relaxed only where that promised a gain, this state lies 0.7 meV per Cu below parallel spins. Relaxing this order promised next to no gain, so its structure is the one to which the parallel start relaxed. The gap depends on the order: in r²SCAN and on the same k-points, another state, with a net moment of 1.0 μB per formula unit, has a gap that is 0.26 eV narrower. The list leaves out the state without moments, which lies at +466.", "Without a U, the gap in r²SCAN of a compound with moments on an open d shell can be several times too narrow."]}}